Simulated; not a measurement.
{"formula": "Cu4Zn4Ga", "space_group": "I4/mmm", "property": "optical response and colour of a metal", "method": {"name": "r²SCAN", "program": "dft", "known_error": "In our tests on 21 metals, its reflectance near 633 nm missed the measured one by 4 percentage points in the median, but by 19 to 28 in copper, TiN and AuAl₂, and in an earlier test by 38 in VN."}, "notes": ["The spectrum is that of independent particles, without local fields or spin–orbit coupling. The free electrons' damping isn't calculated, but taken as 0.1 eV. The transitions between bands are smeared by 0.1 eV, and their lifetimes, which would smooth peaks and dips, are left out.", "A reflectance is a flat surface's at normal incidence, and the colour is that of its mirror reflection in daylight. They and ε are means over polarisations. The film is free-standing and has that mean ε, and the sunlight is AM1.5G. The sphere is far smaller than the wavelength, and a value for a range is a mean over photon energy.", "r²SCAN puts the filled d bands of Cu too high, so any transitions from them begin too low, in a true metal by some tenths of an eV.", "The lowest plasmon is taken as the first energy at which ε₁ rises through zero with an ε₂ under 2, or under 5 if that zero is sharp. The strongest peak of energy loss can lie far higher. Over 8 eV ε₁ often grazes zero, so the plasmon can be many eV wide, and another zero could have counted. Its energy hasn't been tested against measurement."], "values": {"unscreened_plasma_energy_of_free_electrons_eV": 8.9, "polarisation_of_plasmon_and_onset": "none, as they are those of the mean ε", "lowest_plasmon_eV": 12.89, "interband_onset_eV": null, "reflectance_percent": {"450 nm": 67, "550 nm": 70, "633 nm": 75, "650 nm": 75}, "permittivity_at_633_nm": {"ε1": -18, "ε2": 17}, "interband_ε2": {"0.5 eV": 25, "0.75 eV": 15, "1 eV": 14, "1.25 eV": 19, "1.5 eV": 20, "2 eV": 16, "3 eV": 9.6, "5 eV": 6.4}, "plasmonic_quality_−ε1/ε2_at_633_nm": 1.1, "colour_CIELAB": {"L*": 87, "a*": 3, "b*": 3, "C*": 4}, "sunlight_absorbed_by_an_opaque_piece_percent": 22, "daylight_through_a_10_nm_film_percent": 24, "width_of_hyperbolic_range_eV": 0.0, "absorption_of_a_small_sphere_in_water_um2_per_um3": {"400 to 700 nm": 15, "700 to 1350 nm": 2.6}, "mean_interband_ε2_from_800_to_2500_nm": 17}, "structure": {"cell": {"a": 7.827, "c": 3.764}, "sites": [["Cu", "8i", 0.3357, 0, 0], ["Zn", "8h", 0.3297, 0.3297, 0], ["Ga", "2a", 0, 0, 0]], "relaxed_in": "r²SCAN", "starting_structure": "a calculated one from the Alexandria database"}, "ground_state": {"method": "r²SCAN", "program": "dft", "energy_above_hull_meV_per_atom": 72, "magnetic_order": "none"}, "notes_on_the_results": {"notes": ["With the transitions between bands, the lowest plasmon lies at 12.89 eV, where the mean ε₁ rises through zero and ε₂, with the free electrons' part, is 1.1.", "Up to 8 eV, the mean ε₂ of the transitions between bands has a local peak of 20 at 1.5 eV. It is already over 1 at 0.3 eV, the lowest energy that is looked at, so no onset is given. A clear window, in which it stays under 1 just above the plasmon, is looked for only where the plasmon lies under 5 eV.", "The absorption of a small sphere of it in water has no strong, clear peak between 0.5 and 5 eV, but rises to 79 μm² per μm³ by 5 eV. The sphere's plasmon needs ε₁ near −3.5 and a small ε₂."]}, "run_times": {"this_property": ["r²SCAN single point with independent-particle optics (9 atoms, 648 k-points, 107 bands, k·p interpolation between the k-points): 2.2 min on 4 vCPUs (Intel Xeon)."]}}